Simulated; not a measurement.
{"formula": "AcAg2F6", "space_group": "C2/m", "property": "plasma frequency and Fermi velocity", "method": {"name": "r²SCAN", "program": "The DFT code and BoltzTraP2 26.3.1", "known_error": "In our tests on 28 metals, its plasma frequencies missed the measured ones by 13% in the median and were mostly too high, most of all in the magnets Fe and FeSn, at 1.7 and 2.6 times the measured."}, "notes": ["BoltzTraP2 interpolated the bands from 1061 irreducible k-points. The sums over the Fermi surface are at 300 K, without spin–orbit coupling. The plasma frequency is Drude's, unscreened. All electrons are taken to have one mean free path λ, which isn't calculated. Correlations that make electrons heavier are left out.", "These are the figures of the magnetic order that is given, and can change much with that order.", "The remaining notes are on the crystal's structure and ground state.", "Without a U, r²SCAN can turn an insulating oxide or halide with moments into a metal.", "r²SCAN can give a metal moments that are too large, or that the real one lacks, and can choose the wrong order."], "values": {"plasma_frequency_eV": 1.1, "rms_fermi_velocity_1e5_m_per_s": 1.48, "resistivity_times_mean_free_path_1e-16_ohm_m2": 64.1, "lowest_plasma_frequency_eV": 0.79, "highest_plasma_frequency_eV": 1.45, "resistivity_times_mean_free_path_along_best_axis_1e-16_ohm_m2": 39.2, "resistivity_times_mean_free_path_along_worst_axis_1e-16_ohm_m2": 114, "spin_polarisation_of_current_percent": -100}, "structure": {"cell": {"a": 13.805, "b": 4.573, "c": 4.615, "beta": 104.61}, "sites": [["Ag", "4i", 0.2517, 0, 0.7008], ["Ac", "2a", 0, 0, 0], ["F", "4i", 0.0918, 0, 0.5754], ["F", "4i", 0.2005, 0, 0.1519], ["F", "4i", 0.4118, 0, 0.8511]], "relaxed_in": "r²SCAN", "starting_structure": "a calculated one from the Alexandria database"}, "ground_state": {"method": "r²SCAN", "program": "dft", "energy_above_hull_meV_per_atom": 66, "magnetic_order": "ferromagnetic"}, "notes_on_the_results": {"notes": ["The plasma frequency is 1.45 eV at 3° from the normal to the bc plane, 0.95 along b and 0.79 at 3° from c, with a root mean square of 1.10.", "The resistivity times λ is 39.2 × 10⁻¹⁶ Ω m² at 3° from the normal to the bc plane, 80.0 along b and 114 at 3° from c, with a harmonic mean of 64.1.", "The mean plasma frequency is 0.00 eV for the majority spin and 1.10 eV for the minority spin, which add in squares. In these sums the two spins have 0.00 and 0.33 states per eV and atom. With one relaxation time, the current's spin polarisation is 100%, in favour of the minority spin."]}, "run_times": {"this_property": ["r²SCAN single point with band energies, 6 runs (9 atoms, 768 k-points, spin-polarised): from 29 s (bands at 320 k-points) to 1.9 min (bands at 531 k-points) on 16 vCPUs, summing to 6.7 min.", "BoltzTraP2, band interpolation and Boltzmann transport, 3 runs (9 atoms, 3 bands): from 2 s (152 irreducible k-points) to 5 s (1,061 irreducible k-points) on 4 vCPUs (AMD EPYC), summing to 10 s.", "Together these used 1.8 vCPU-hours."]}}